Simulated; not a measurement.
{"formula": "Ca3GeO", "space_group": "Pm-3m", "property": "point defect", "of": {"defect": "B on Ge's site"}, "method": {"name": "r²SCAN supercell at one k-point, searched from several starting structures in PBEsol, corrected for its size, and set against HSE06's band edges", "program": "VASP 6.6.1, with our DFT code for the band edges and the permittivity, and pydefect 0.10.1 for the correction", "known_error": "Twenty-four acceptors' levels were 0.26 eV from measured ones on average, and mostly too deep; formation energies were 0.5 eV off for Schottky and Frenkel pairs, nearly all in halides, and a like calculation of neutral oxygen vacancies was 0.8 eV off."}, "notes": ["Charges from +3 to −1 were calculated, in a supercell of 50 atoms whose images lie 10.5 Å apart. There, at one mean-value k-point, away from Γ, VASP relaxed 13 defect structures with PBEsol, and then, with r²SCAN, the best at each charge that the defect held. A relaxation stops, often at its first step in the second functional, once it is predicted to gain under 4 meV more in the first or 8 meV in the second, and that gain is counted. One that runs out of steps may have up to 50 meV left. The size correction (after Kumagai and Oba) uses a static permittivity of 31, from our DFT code's perturbation theory with r²SCAN. That functional gives this crystal a direct gap of only 0.24 eV, so the permittivity is a rough one, from a coarse k-mesh that avoids the points of high symmetry.", "Only the nearest neighbours are listed, so longer bonds may be left out.", "The remaining notes are on the crystal's structure and ground state.", "A measured crystal that otherwise matches it is reported with a distortion to a lower symmetry, which the calculated one lacks."], "caution": "Some of these results are doubtful; see the notes after them.", "structure": {"cell": {"a": 4.705}, "sites": [["Ca", "3c", 0, 0.5, 0.5], ["Ge", "1a", 0, 0, 0], ["O", "1b", 0.5, 0.5, 0.5]], "relaxed_in": "r²SCAN", "starting_structure": "a calculated one from the Materials Project"}, "values": {"stable_charges": null, "transition_levels": null, "formation_energy_with_fermi_level_at_valence_band_top_eV": null, "formation_energy_with_fermi_level_in_mid_gap_eV": null}, "ground_state": {"method": "r²SCAN", "program": "our DFT code", "energy_above_hull_meV_per_atom": 0, "magnetic_order": "none"}, "notes_on_the_results": {"notes": ["The band edges are HSE06's, by our DFT code, 0.5 eV apart. Aligned by the mean electrostatic potential, HSE06's valence-band top lies 0.14 eV below r²SCAN's, and its conduction-band bottom 0.12 eV above r²SCAN's, whose gap is 0.23 eV with the supercell's settings. Unless it is said below, a deep level stays put while those edges move, so its depth changes by that edge's shift.", "The defect's levels aren't settled, since at a charge of +3 the whole cell rearranged.", "The study goes on without counting those runs of the defect, so none of the numbers below is settled. That leaves no calculated state at a charge of +3, though one there may be stable. It may lie far lower, so any formation energy below may be far too high, and any charge beyond those that were calculated is a guess. As the Fermi level rises through the gap, the defect's charge goes from 0 to −1. (0/−1) lies 0.04 eV above the valence-band top and 0.45 eV below the conduction-band bottom.", "At a charge of −1, it has 12 Ca at 3.22 to 3.29 Å, where Ge had 12 Ca at 3.33 Å. At a charge of 0, with one unpaired electron and 51% of the atoms' spin on one B, it has 12 Ca at 3.26 to 3.35 Å, where Ge had 12 Ca at 3.33 Å.", "Formation energy, not settled: 2.24 eV with the Fermi level in mid-gap (2.45 eV at the valence-band top and 2.00 eV at the conduction-band bottom), under the conditions of growth that favour the defect most, with chemical potentials, counted from the elements at 0 K, of −0.58 eV for B and −2.27 eV for Ge, in equilibrium with elemental Ca, solid CaO from the Materials Project and solid CaB₄ from the Materials Project.", "At a charge of +3 and +1 at least one starting structure didn't settle, or rearranged the whole cell, and is left out.", "These further numbers aren't settled. A state at a charge of +3 isn't counted, since the whole cell rearranged. If it is counted, then by r²SCAN's own states, at +3, +1, 0 and −1, the uncounted state at a charge of +3 misses being stable by 2.89 eV.", "Another form of this crystal is 2 meV per atom lower, so this one may be unstable to a distortion that this supercell can't hold.", "The remaining notes are on the crystal's structure and ground state.", "In r²SCAN, a gap as narrow as this crystal's is often half the real one, or less."]}, "run_times": {"this_property": ["Our DFT code, r²SCAN single point (5 atoms, 5×5×5 k-mesh): 4 s on 4 vCPUs (AMD EPYC).", "Our DFT code, HSE06 single point (5 atoms, 128 k-points): 9 s on 16 vCPUs (AMD EPYC).", "Our DFT code, HSE06 single point with band energies (5 atoms, 128 k-points, bands at 2 k-points): 20 s on 16 vCPUs (AMD EPYC).", "Our DFT code, r²SCAN single point with band energies (5 atoms, 256 k-points, bands at 4 k-points): 6 s on 4 vCPUs (AMD EPYC).", "Our DFT code, r²SCAN DFPT permittivity and Born charges with their ground state (5 atoms, 5×5×5 k-mesh): 36 s on 4 vCPUs (AMD EPYC).", "Our DFT code, r²SCAN DFPT Γ-point phonons with their ground state (5 atoms, 5×5×5 k-mesh): 2.2 min on 4 vCPUs (AMD EPYC).", "pydefect, finite-size charge corrections, 15 runs: 2 to 3 s each on 4 vCPUs (AMD EPYC), summing to 35 s.", "Its runs, timed or not, include those on the perfect crystal, and any on an element, but not those behind its hull of competing phases."]}}